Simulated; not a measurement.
{"material": "amorphous Al₇₇Y₂₃ oxide", "nominal_atomic_percent": {"Al": 30.8, "O": 60.0, "Y": 9.2}, "how_its_cells_were_made": "The learned potential PET-MAD-S 1.6 cooled 6 melts of about 100 atoms (starting temperature 3400 to 4100 K) at 76 to 90 K/ps, with its pressure corrected to DFT's, to 45% of their starting temperature, and then to 300 K in a few ps. VASP, in r²SCAN+rVV10 without spin, then relaxed each glass's atoms and volume at 0 K. Springs kept the hot anions from pairing. So fast a quench leaves more disorder than a real glass has, and the composition may really crystallise or unmix.", "cell": "Number 4 of 6. One cell's values scatter about the glass's.", "atoms_in_the_cell": {"Al": 30, "O": 60, "Y": 10}, "structure": {"method": "A learned potential's quench, last relaxed in r²SCAN+rVV10 by our DFT code.", "cubic_cell_side_angstrom": 10.484, "positions_angstrom": {"Al": [[10.22, 4.51, 8.34], [10.44, 9.83, 3.95], [0.95, 6.54, 4.9], [5.05, 1.13, 0.95], [4.04, 2.18, 5.88], [10.05, 10.22, 0.69], [4.27, 9.11, 10.36], [6.95, 6.87, 8.54], [0.39, 7.14, 10.19], [8.22, 7.49, 1.01], [6.92, 9.79, 0.84], [2.45, 6.47, 1.8], [7.91, 3.49, 6.09], [6.42, 6.41, 4.91], [5.22, 2.6, 3.58], [3.09, 8.62, 3.91], [3.64, 3.59, 0.87], [7.19, 4.82, 2.41], [8.89, 1.8, 9.18], [5.4, 4.62, 7.02], [8.82, 0.48, 5.94], [3.41, 6.27, 9.63], [7.55, 8.58, 6.63], [9.06, 5.93, 6.03], [9.92, 6.73, 2.97], [2.43, 4.94, 7.12], [1.64, 9.73, 9.0], [5.36, 6.81, 1.68], [1.51, 0.51, 6.48], [0.13, 8.35, 7.17]], "O": [[3.35, 4.96, 1.99], [0.2, 6.71, 6.57], [1.85, 4.94, 5.44], [3.83, 3.83, 7.16], [3.83, 10.29, 1.16], [5.78, 6.03, 3.33], [9.16, 3.52, 9.3], [4.46, 9.03, 4.89], [0.23, 2.76, 2.87], [9.89, 5.58, 4.47], [8.55, 10.4, 4.15], [8.71, 1.34, 7.53], [7.24, 1.79, 9.74], [6.02, 5.19, 1.09], [10.05, 7.5, 1.23], [6.44, 3.14, 6.97], [3.69, 7.51, 2.56], [2.08, 6.94, 0.18], [8.28, 6.3, 2.42], [8.17, 6.92, 7.23], [0.08, 5.51, 9.73], [4.61, 7.33, 0.03], [4.33, 3.57, 4.72], [1.67, 9.25, 6.85], [1.42, 0.86, 8.24], [2.07, 2.66, 0.53], [6.57, 8.23, 1.65], [2.55, 7.34, 5.02], [6.53, 0.62, 1.97], [9.79, 1.41, 0.15], [7.81, 6.71, 10.01], [5.03, 6.06, 5.97], [0.37, 8.38, 8.93], [0.12, 0.57, 5.39], [8.37, 3.79, 1.41], [1.19, 6.18, 2.94], [9.22, 9.26, 6.71], [6.04, 5.37, 8.46], [7.03, 10.32, 6.25], [10.27, 0.13, 2.36], [1.89, 9.84, 3.63], [3.3, 9.14, 8.93], [2.98, 6.42, 7.92], [8.74, 2.37, 5.05], [4.76, 2.44, 10.26], [4.22, 2.29, 2.16], [6.77, 3.3, 3.27], [10.35, 8.05, 4.12], [1.24, 10.01, 0.23], [7.49, 5.11, 5.41], [5.15, 1.25, 4.69], [1.3, 3.87, 7.93], [5.73, 10.14, 10.09], [6.13, 8.31, 7.81], [8.53, 9.35, 0.43], [7.13, 7.96, 5.02], [9.38, 4.32, 6.8], [3.47, 4.58, 9.87], [4.23, 1.23, 7.4], [2.28, 1.89, 5.68]], "Y": [[6.32, 9.92, 4.17], [6.94, 3.98, 10.02], [3.9, 8.18, 6.86], [1.98, 0.84, 1.95], [0.45, 3.15, 4.98], [3.66, 5.49, 4.16], [8.57, 1.87, 2.84], [10.48, 3.6, 0.75], [2.92, 2.48, 8.81], [6.24, 0.88, 8.02]]}}, "density": {"method": "The volume that VASP's r²SCAN+rVV10 gave after the learned potential's quench.", "known_error": "It was 4% from the measured density (root mean square) in 45 oxide glasses and dense films.", "g_per_cm3": 3.83}, "thermal_conductivity": {"method": "Calculated by the harmonic theory of Allen and Feldman, in r²SCAN+rVV10 without spin, by our plane-wave PAW DFT code. That relaxed the cell's atoms again at its volume, to 0.003 eV/Å, and found its force constants by perturbation theory, at 500 eV and Γ. They were interpolated to 4×4×4 wavevectors, with the long-ranged forces of the Born charges. A mode's diffusivity sums its couplings to the others by the heat flux, and we gave that sum's delta function a Gaussian's standard deviation of 1.4 meV, which is four spacings of the lower half of the modes. The modes have Bose–Einstein statistics, and the structure is frozen at every temperature. Anharmonicity, the long free paths of sound waves, any electrons' heat and a film's interfaces are left out.", "known_error": "It usually reads low, and it failed its check on films. For about 55 bulk oxide glasses at room temperature, it gave a median 0.8 of the measured value, and 0.65 to 1.1 for eight in ten. About a quarter of those were measured as diffusivities, which we multiplied by our own heat capacities. For 19 oxide and nitride films the median was 0.8 too, but that range was 0.5 to 1.6, and it predicted the changes between one laboratory's films no better than assuming none. In–Zn and In–Ga–Zn oxides read 0.45 to 0.75, and no oxide of Hf or Zr could be checked. Other temperatures are nearly unchecked, and the cold values can be much lower still, as Si₃N₄'s was at 100 K.", "at_300_k_w_per_m_k": 1.19, "along_x_y_and_z_at_300_k_w_per_m_k": [1.26, 1.12, 1.19], "by_temperature_w_per_m_k": {"100 K": 0.484, "150 K": 0.742, "200 K": 0.939, "250 K": 1.09, "300 K": 1.19, "400 K": 1.33, "500 K": 1.41, "600 K": 1.46}}, "dielectric_response": {"method": "Perturbation theory in r²SCAN+rVV10 by our DFT code, on a shifted 2×2×2 mesh, with the ions' part from the harmonic modes at Γ. One soft mode can dominate that part in a cell.", "known_error": "These weren't themselves checked against measurements. In 356 oxide cells both constants were a median 2% above those of a method in VASP, whose static constant erred by about 25% against measured oxides. That one was 1.6 to 1.8 times too high for five of nine films with much La or Zr, and only 0.4 to 0.6 of the four highest measured constants, those of Nb₂O₅, SrTa₂O₆, LaLuO₃ and a bismuth borate.", "electronic_dielectric_constant": 3.15, "static_dielectric_constant": 11.7, "mean_born_charges_e": {"Al": 2.75, "O": -1.98, "Y": 3.65}}, "run_times": ["r²SCAN+rVV10 relaxation, perturbation theory with a field and Allen–Feldman sums in our DFT code (100 atoms): 354 s on 16 vCPUs (AMD EPYC)."]}